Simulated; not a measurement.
{"fragment": "H2", "formula": "H2", "covered_by": "dmbd*, 2 in the cell, or 1.3 a nm²", "abbreviations": {"dmbd": "2,3-dimethylbutadiene, C6H10"}, "face": "Ru(0001)", "about": "Part of a network of reactions for the thermal atomic layer deposition of Ru on itself. The slab was cut from the crystal at rev-vdW-DF2's lattice (a = 2.711, c = 4.276 Å), and is 6.4 Å thick, with its lowest 50% of atoms held. In rev-vdW-DF2's tests of this slab with Cl, CO and an adatom, a finer k-mesh than the energies' moved an energy of adsorption by up to 0.01 eV (0.5%), a wider cell (where the site was the same) by 0.01 eV (0.6%), and more held layers by 0.07 eV (3.3%), where the percentages are of those energies' mean size.", "method": "Plane-wave PAW DFT in our DFT code. rev-vdW-DF2 made the structures and vibrations, from starts that learned potentials proposed, and r²SCAN+rVV10, optB88-vdW and RPBE are single points on those structures. optB88-vdW is close kin to rev-vdW-DF2, so their agreement shows little. RPBE has no dispersion, so it binds large fragments too weakly, to the slab and to each other. A star marks what is adsorbed. Energies are electronic, with no zero-point energy unless they say so. PET-MAD ran with D3 dispersion. The slab is Ru100, with its lowest 50 atoms held, in a cell of 1.59 nm² by 25 Å, with a dipole correction. Its k-mesh is 2×2 shifted for structures and 3×3 shifted for energies, which are extrapolated from a Gaussian smearing of 0.2 eV. Each energy had a search for lower electronic states. rev-vdW-DF2's also tested for a magnet, and the other methods have spin only where it found one. In a bond or a structure the slab's atoms are marked (s) and the layer's (l), and z is from the slab's highest atom under the layer alone. Atoms count as bonded within 1.22 times the sum of their covalent radii plus 0.1 Å, and hollows of different stacking aren't told apart. Wavenumbers are with the slab held still, so by the reduced mass the stretch of a bond to one of its atoms is too low, by up to about half where that atom is much the lighter. The layer is held still too, so the stretch of a heavy atom's bond to one of its light atoms can be several times too low. The layer's copies are spectators, and whatever the equation names is added to them. Every structure has that same count, which stay whole on the slab but are arranged anew, and its energy is taken against the layer alone, as its own search arranged it, which needn't be the lowest way. What is added can squeeze the spectators into the rest of a small cell, which can cost more than on a wide face at this coverage. Only a metal atom that is added, bare or in a complex, may bond to spectators, and not if one of its ligands is their like. Any other bond to one counts as another species, and so as another step. Whether such a layer would form, or last at a process's temperature, isn't tested here.", "the_layer_alone_in_rev-vdW-DF2": {"copies_by_their_bonds": {"C to 1 Ru (×2); C to 2 Ru; C to 3 Ru; H to 1 Ru (×2)": 1, "C to 1 Ru (×3); C to 3 Ru": 1}}, "known_errors": ["Against 9 binding energies of H, O and small molecules on Ru, Rh and Ir, derived from measurements, the mean absolute error was 0.33 eV (29% of the mean size) in rev-vdW-DF2, 0.49 (43%) in r²SCAN+rVV10, 0.33 (29%) in optB88-vdW and 0.29 (25%) in RPBE. In rev-vdW-DF2, all of them were too strong. RPBE's error is mostly that of NH₃ and two alkanes, which it binds too weakly or not at all. In rev-vdW-DF2, 7 differences between them of over 0.2 eV (0.61 on average) were 25% off, and 100% had the right sign. So rev-vdW-DF2 missed our pass mark (0.2 eV and 25%, with differences under 50% off and 85% right in sign). Trends between faces are barely tested. No measured case had a halogen, a precursor or a large ligand, or was on Mo or a compound.", "That check is of clean faces. Among spectators only two values were checked, water's binding among O on Ru and CO's barrier to burning among O on Rh (with 0.44 of a layer, against the measured 0.5), and the mean absolute error was 0.18 eV (20% of the mean size) in rev-vdW-DF2, 0.33 (37%) in r²SCAN+rVV10, 0.18 (21%) in optB88-vdW and 0.27 (30%) in RPBE. These are too few for a pass.", "A lower arrangement may exist. A fragment that is no step's reactant has seldom had such a start.", "Of 161 random states and tops on covered faces, a search twice as long from another seed found one lower by over 0.1 eV for 29 (18%), by 1.12 eV at most, and only a higher one for 25. It found one for 1 of the 2 that had none.", "In 14 random cases with no spin in the narrower cells, VASP's r²SCAN+rVV10 gave the saddles' heights over their two ends within 0.008 eV of this program's on average (1.0% of their mean size), and 0.04 eV at worst."], "search": "The learned potential PET-MAD relaxed 56 starts, and then 32 changes to the lowest. The starts brought the free molecule down onto the layer or into a hole in it, or took its poses from the clean face, so a lower form may lie behind a barrier. Another learned potential relaxed the lowest again. DFT relaxed 5 of the proposed structures.", "reaction": "H2(g) → H2*", "its_energy_eV": {"covered": {"rev-vdW-DF2": -0.47, "r²SCAN+rVV10": -0.63, "optB88-vdW": -0.4, "RPBE": -0.21, "range": "0.42 eV, 98% of their mean size (0.23 eV without RPBE)", "signs": "agree"}, "clean": {"rev-vdW-DF2": -0.52, "r²SCAN+rVV10": -0.69, "optB88-vdW": -0.44, "RPBE": -0.28}}, "rise_from_the_clean_face_eV": {"rev-vdW-DF2": 0.05, "r²SCAN+rVV10": 0.06, "optB88-vdW": 0.05, "RPBE": 0.08, "range": "0.03 eV, of values near zero (0.01 eV without RPBE)", "signs": "agree"}, "entrance": "PET-MAD pressed the molecule through the layer onto the slab and lifted it off in several ways, and DFT relaxed only the highest point of the lowest one or two, with the height of its centre held and springs that keep its bonds from stretching far, which can raise it. A point whose layer then moved by over 0.8 Å is passed over, so the easiest way in may be lower. It lay 6.0 Å from the slab, and at -0.03 eV against the free molecule in rev-vdW-DF2. So no clear barrier over the gas was seen, but the potential may hide one further in.", "in_rev-vdW-DF2": {"bonded": "H to 1 Ru (×2)", "bonded_on_the_clean_face": "H to 1 Ru (×2)", "bonds_to_the_slab_Å": {"H1–Ru(s)": [1.72], "H2–Ru(s)": [1.72]}, "own_bonds_Å": {"H1–H2": 0.95}, "bader_charge_e": -0.09, "bader_charges_e": {"H1": -0.04, "H2": -0.04}, "work_function_eV": {"the_layer_alone": 4.05, "with_it": 3.98}, "wavenumbers_cm-1": "261 285 344 765 1755 2107", "to_the_nearest_spectators_Å": ["H1–H(l) 2.69", "H1–H(l) 3.37"], "structure_Å": "H1 0.00 0.00 1.62; H2 0.94 0.13 1.61; Ru(s) 0.44 0.12 -0.04; H(l) -0.59 2.62 1.77; H(l) -3.19 0.14 2.69"}, "notes": ["Some of the clean face's values are from a cell of another width."], "doubts": ["Some of these results are doubtful; see the notes after them."], "notes_on_the_results": {"doubts": ["On PET-MAD 9 of 40 starts of H2* on the clean face broke up, so it may split as it lands. Its state is only the lowest that stayed whole."]}, "run_times": ["a search for a fragment's layers with the learned potential PET-MAD (212 atoms): 4,407 s on 16 vCPUs (AMD EPYC).", "anneals by molecular dynamics, and relaxations with a learned potential, and not DFT (132 atoms): 113 s on one shared H100.", "relaxations with a learned potential, and not DFT, 2 runs (132 to 134 atoms): 1 s each on one shared H100.", "rev-vdW-DF2 relaxation of a slab in our DFT code, 9 runs (132 to 134 atoms): 158 to 596 s each on 16 vCPUs (AMD EPYC, Intel Xeon).", "a run of our DFT code that needed more memory (132 atoms): 815 s on 16 vCPUs (AMD EPYC).", "rev-vdW-DF2 single point on a slab in our DFT code, with a search for lower electronic states (132 atoms): 463 s on 32 vCPUs (AMD EPYC).", "a search for a fragment's poses with the learned potential PET-MAD (102 atoms): 235 s on 16 vCPUs (AMD EPYC).", "a search for a fragment's poses among spectators with the learned potential PET-MAD (134 atoms): 1,242 s on 16 vCPUs (Intel Xeon).", "r²SCAN+rVV10 single point on a slab in our DFT code, with a search for lower electronic states, 3 runs (132 to 134 atoms): 349 to 449 s each on 16 vCPUs (AMD EPYC).", "optB88-vdW single point on a slab in our DFT code, with a search for lower electronic states, 3 runs (132 to 134 atoms): 102 to 239 s each on 16 vCPUs (AMD EPYC, Intel Xeon).", "RPBE single point on a slab in our DFT code, with a search for lower electronic states, 3 runs (132 to 134 atoms): 103 to 153 s each on 16 vCPUs (AMD EPYC).", "rev-vdW-DF2 single point on a slab in our DFT code, with a search for lower electronic states, 3 runs (132 to 134 atoms): 83 to 1,146 s each on 16 vCPUs (AMD EPYC).", "rev-vdW-DF2 force constants of an adsorbate by finite differences in our DFT code (134 atoms): 535 s on 16 vCPUs (Intel Xeon).", "rev-vdW-DF2 relaxation with a molecule's height held in our DFT code, with the learned potential PET-MAD choosing the steps, 2 runs (134 atoms): 287 to 633 s each on 16 vCPUs (AMD EPYC, Intel Xeon)."]}